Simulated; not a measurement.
{"material": "amorphous Si₈₀Al₂₀ oxynitride with 48% N", "nominal_atomic_percent": {"Al": 7.9, "N": 29.04, "O": 31.46, "Si": 31.59}, "how_its_cells_were_made": "The learned potential PET-MAD-S 1.6 cooled 6 melts of about 102 atoms (starting temperature 3800 to 4300 K) at 83 to 94 K/ps, with its pressure corrected to DFT's, to 45% of their starting temperature, and then to 300 K in a few ps. VASP, in r²SCAN+rVV10 without spin, then relaxed each glass's atoms and volume at 0 K. Springs kept the hot anions from pairing. So fast a quench leaves more disorder than a real glass has, and the composition may really crystallise or unmix.", "cell": "Number 6 of 6. One cell's values scatter about the glass's.", "atoms_in_the_cell": {"Al": 8, "N": 30, "O": 33, "Si": 33}, "structure": {"method": "A learned potential's quench, last relaxed in r²SCAN+rVV10 by our DFT code.", "cubic_cell_side_angstrom": 10.788, "positions_angstrom": {"Al": [[7.31, 0.68, 6.46], [6.64, 0.42, 3.25], [7.78, 9.27, 9.91], [2.12, 10.65, 1.66], [9.55, 1.56, 8.8], [10.47, 8.17, 1.16], [7.49, 6.09, 5.5], [4.1, 7.41, 7.76]], "N": [[7.09, 5.93, 7.35], [0.61, 1.6, 7.84], [3.35, 5.2, 4.95], [6.69, 7.58, 9.83], [6.45, 7.4, 4.69], [9.22, 8.98, 3.12], [8.85, 8.88, 0.54], [5.86, 3.86, 9.08], [9.18, 5.4, 5.27], [7.51, 9.85, 5.51], [3.41, 3.79, 0.18], [7.56, 1.81, 2.39], [8.66, 2.99, 9.86], [5.51, 3.66, 3.61], [0.63, 8.26, 10.33], [6.69, 9.5, 2.68], [5.09, 1.18, 2.6], [5.6, 0.56, 7.24], [9.68, 8.16, 5.78], [9.52, 3.9, 1.62], [3.16, 7.96, 9.19], [4.12, 1.67, 5.14], [10.29, 6.72, 7.64], [2.95, 2.89, 2.95], [8.34, 8.65, 8.21], [6.0, 3.02, 0.6], [2.82, 10.64, 3.36], [5.34, 3.8, 6.35], [4.64, 9.64, 5.22], [6.99, 7.16, 1.86]], "O": [[1.59, 5.88, 9.07], [2.35, 8.02, 4.14], [9.21, 2.94, 4.08], [7.62, 5.09, 0.01], [4.55, 1.58, 9.59], [3.06, 7.42, 6.44], [5.12, 5.87, 0.26], [6.92, 0.02, 9.68], [2.76, 10.78, 6.82], [0.36, 3.32, 5.7], [1.93, 1.47, 0.97], [4.43, 8.18, 2.93], [2.54, 3.61, 7.16], [4.36, 5.57, 7.66], [8.52, 1.27, 7.48], [10.05, 5.45, 10.11], [6.81, 1.63, 5.01], [0.38, 4.64, 3.59], [10.08, 1.12, 2.35], [5.77, 8.18, 7.26], [10.07, 0.12, 9.81], [10.14, 10.6, 4.62], [3.08, 9.67, 0.62], [3.75, 5.41, 2.4], [10.64, 6.52, 1.78], [0.57, 9.73, 1.95], [1.89, 10.43, 9.26], [0.04, 4.08, 8.09], [0.24, 9.55, 7.84], [2.53, 6.53, 0.56], [1.24, 4.2, 1.24], [4.59, 9.94, 9.14], [0.96, 6.25, 5.42]], "Si": [[4.74, 3.05, 10.23], [5.54, 0.42, 8.93], [9.01, 9.36, 4.81], [6.03, 2.54, 2.23], [9.08, 2.44, 2.54], [4.29, 0.3, 6.17], [3.67, 1.36, 3.49], [9.79, 8.35, 7.47], [1.46, 0.2, 7.7], [5.89, 4.75, 7.66], [2.33, 2.98, 1.33], [3.53, 9.17, 3.9], [0.06, 5.55, 8.71], [3.86, 4.28, 3.52], [2.47, 6.74, 5.14], [3.29, 9.48, 9.86], [10.26, 6.56, 5.91], [0.33, 9.73, 9.59], [9.19, 4.3, 0.02], [6.6, 6.52, 0.33], [7.08, 3.53, 10.2], [0.96, 3.11, 7.17], [3.67, 5.41, 0.79], [0.07, 4.96, 2.06], [1.94, 7.16, 10.0], [10.24, 10.42, 2.97], [5.55, 2.68, 5.06], [10.14, 4.07, 4.71], [6.02, 7.96, 3.05], [7.98, 8.7, 1.94], [7.09, 7.46, 8.21], [3.72, 4.48, 6.45], [6.12, 8.81, 5.66]]}}, "density": {"method": "The volume that VASP's r²SCAN+rVV10 gave after the learned potential's quench.", "known_error": "It was 4% from the measured density (root mean square) in 45 oxide glasses and dense films.", "g_per_cm3": 2.77}, "thermal_conductivity": {"method": "Calculated by the harmonic theory of Allen and Feldman, in r²SCAN+rVV10 without spin, by our plane-wave PAW DFT code. That relaxed the cell's atoms again at its volume, to 0.003 eV/Å, and found its force constants by perturbation theory, at 500 eV and Γ. They were interpolated to 4×4×4 wavevectors, with the long-ranged forces of the Born charges. A mode's diffusivity sums its couplings to the others by the heat flux, and we gave that sum's delta function a Gaussian's standard deviation of 1.6 meV, which is four spacings of the lower half of the modes. The modes have Bose–Einstein statistics, and the structure is frozen at every temperature. Anharmonicity, the long free paths of sound waves, any electrons' heat and a film's interfaces are left out.", "known_error": "It usually reads low, and it failed its check on films. For about 55 bulk oxide glasses at room temperature, it gave a median 0.8 of the measured value, and 0.65 to 1.1 for eight in ten. About a quarter of those were measured as diffusivities, which we multiplied by our own heat capacities. For 19 oxide and nitride films the median was 0.8 too, but that range was 0.5 to 1.6, and it predicted the changes between one laboratory's films no better than assuming none. In–Zn and In–Ga–Zn oxides read 0.45 to 0.75, and no oxide of Hf or Zr could be checked. Other temperatures are nearly unchecked, and the cold values can be much lower still, as Si₃N₄'s was at 100 K.", "cautions": ["Some of these results are doubtful; see the notes after them."], "at_300_k_w_per_m_k": 1.17, "along_x_y_and_z_at_300_k_w_per_m_k": [1.08, 1.23, 1.21], "by_temperature_w_per_m_k": {"100 K": 0.484, "150 K": 0.741, "200 K": 0.929, "250 K": 1.07, "300 K": 1.17, "400 K": 1.31, "500 K": 1.39, "600 K": 1.45}, "notes_on_the_results": {"cautions": ["In this cell, halving or doubling the Gaussian changes the value at 100 K by 11%."]}}, "dielectric_response": {"method": "Perturbation theory in r²SCAN+rVV10 by our DFT code, on a shifted 2×2×2 mesh, with the ions' part from the harmonic modes at Γ. One soft mode can dominate that part in a cell.", "known_error": "These weren't themselves checked against measurements. In 356 oxide cells both constants were a median 2% above those of a method in VASP, whose static constant erred by about 25% against measured oxides. That one was 1.6 to 1.8 times too high for five of nine films with much La or Zr, and only 0.4 to 0.6 of the four highest measured constants, those of Nb₂O₅, SrTa₂O₆, LaLuO₃ and a bismuth borate.", "electronic_dielectric_constant": 3.13, "static_dielectric_constant": 6.55, "mean_born_charges_e": {"Al": 2.82, "N": -2.19, "O": -1.87, "Si": 3.18}}, "run_times": ["r²SCAN+rVV10 relaxation, perturbation theory with a field and Allen–Feldman sums in our DFT code (104 atoms): 459 s on 16 vCPUs (AMD EPYC)."]}